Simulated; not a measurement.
{"formula": "Ba6Sn2N", "space_group": "P2_1/c", "property": "magnetic ground state among collinear orders", "method": {"name": "r²SCAN", "program": "dft", "known_error": "On insulators without a U in our tests, it told rightly whether a magnet has a net moment or is an antiferromagnet in 124 of 135, missed measured ordered moments by 0.4 μB on average, and gave an order to 9 of 22 that really have none. Its competing phases and elements may have used any of our builds. Put on one zero, their energies agreed within 0.13 meV per atom in nine of ten, but about one magnetic run in fifty ended in another state."}, "notes": ["The moments are spins alone, and a site's is that within a sphere whose radius is about 0.4 of its atom's shortest bond.", "A label such as Ba1 counts that element's sites, in the structure's order.", "The values leave out spin–orbit coupling."], "caution": "Some of these results are doubtful; see the notes after them.", "structure": {"cell": {"a": 7.964, "b": 7.929, "c": 13.79, "beta": 125.28}, "sites": [["Ba", "4e", 0.1751, 0.0053, 0.2371], ["Ba", "4e", 0.2401, 0.7339, 0.031], ["Ba", "4e", 0.2973, 0.211, 0.0332], ["Sn", "4e", 0.2554, 0.023, 0.7496], ["N", "2a", 0, 0, 0]], "relaxed_in": "r²SCAN", "starting_structure": "a calculated one from the Alexandria database"}, "values": {"magnetic_order": "antiferromagnetic", "kind_of_order_is_decided_in_this_method": true, "net_moment_μB_per_formula_unit": 0.0, "site_moments_μB": {"Ba1": [0.02, -0.02], "Ba2": [0.02, -0.02], "Ba3": [0.02, -0.02], "N": [0.02, -0.02]}, "list_of_orders": [{"order": "the ground state's order (spins opposed in half of the Ba2–N pairs at 2.71 Å, none of the Ba1–N pairs at 2.71 Å, none of the Ba2–Ba3 pairs at 3.81 Å, all of the Ba2–Ba2 pairs at 5.42 Å, all of the Ba3–Ba3 pairs at 5.43 Å and none of the Ba1–Ba1 pairs at 5.43 Å)", "energy_meV_per_magnetic_atom": -2.1}, {"order": "spins opposed in half of the Ba2–N pairs at 2.71 Å, none of the Ba1–N pairs at 2.71 Å, all of the Ba2–Ba3 pairs at 3.81 Å, all of the Ba2–Ba2 pairs at 5.42 Å, all of the Ba3–Ba3 pairs at 5.43 Å and none of the Ba1–Ba1 pairs at 5.43 Å", "energy_meV_per_magnetic_atom": -2.0}, {"order": "spins opposed in all of the Ba2–Ba3 pairs at 3.81 Å, all of the Ba2–Ba2 pairs at 5.42 Å, all of the Ba3–Ba3 pairs at 5.43 Å and all of the Ba1–Ba1 pairs at 5.43 Å", "energy_meV_per_magnetic_atom": -1.6}, {"order": "parallel spins", "energy_meV_per_magnetic_atom": 0}]}, "ground_state": {"method": "r²SCAN", "program": "dft", "energy_above_hull_meV_per_atom": 0}, "notes_on_the_results": {"notes": ["By their coarse meshes of k-points, the list's energies can be several meV off.", "Spins are opposed in half of the Ba2–N pairs at 2.71 Å and in half of the Ba3–N pairs at 2.71 Å. Each spin is spread over several atoms or lies between them. The spin density's absolute value adds up to 0.97 μB per formula unit, and the moments within atomic spheres, without their signs, to 0.15. The state that counts as parallel spins has a net moment of 1.00 μB per formula unit.", "This is the lowest state found from 22 collinear starts. The list's distances and energies, per Ba or N atom, are from rougher runs with fewer k-points, on the structure relaxed from parallel spins. With the full k-points, and relaxed only where that promised a gain, this state lies 0.7 meV per Ba or N atom below parallel spins. Relaxing this order promised next to no gain, so its structure is the one to which the parallel start relaxed. Most of the moment lies outside the spheres of the atoms that count as magnetic, so these energies aren't couplings between those atoms' spins. The list leaves out the starts that lost their opposed spins, or that were compared only on other k-points, and some higher states. On the structure relaxed from parallel spins, this order lies 0.7 meV per Ba or N atom below them with the full k-points, and 0.7 below them with a finer mesh.", "The ground state's band edges weren't searched for again with spin–orbit coupling, so its gap with that may be too wide."]}}